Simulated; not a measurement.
{"formula": "InGaP2", "space_group": "I-42d", "property": "core-level binding energy in X-ray photoemission", "of": {"line": "P 2p3/2"}, "method": {"name": "HSE06 without the valence electrons' spin–orbit coupling, with a core electron taken out of one atom in a supercell of 64 atoms, and the valence electrons relaxed (ΔSCF)", "program": "dft", "known_error": "In our tests without moments, this calculation in HSE06 missed 25 measured lines of B to Ti by 0.45 eV on average, mostly on the low side."}, "notes": ["The hole leaves the supercell charged. The DFT code adds 0.19 eV for its periodic images, with the electrons' permittivity of 9.5 to 9.7 that it gives in r²SCAN.", "Counted from the valence band's top, an energy tells as much of that top as of the atom's charge, and a spectrum that is counted from the Fermi level would lie higher.", "The energies are the calculation's own, with no measured line to set their scale. In the supercell, the DFT code's search for a lower state of the electrons was off. Satellites, vibrations and surfaces are left out.", "The remaining notes are on the crystal's structure and ground state.", "The gap in r²SCAN is typically 20 to 30% too narrow, by our tests."], "caution": "The crystal's structure or ground state is in some doubt; see the notes after the results.", "structure": {"cell": {"a": 5.69, "c": 11.279}, "sites": [["In", "4a", 0, 0, 0], ["Ga", "4b", 0, 0, 0.5], ["P", "8d", 0.2771, 0.25, 0.125]], "relaxed_in": "r²SCAN", "starting_structure": "a calculated one from the Alexandria database"}, "values": {"binding_energy_from_the_valence_band_top_eV": 127.84, "counted_from": "the valence band's top"}, "ground_state": {"method": "r²SCAN", "program": "dft", "energy_above_hull_meV_per_atom": 12, "magnetic_order": "none"}, "notes_on_the_results": {"notes": ["The same calculation in plain r²SCAN gives 129.91 eV. Part of that difference is the core's own, and alike in all of the element's crystals.", "The remaining notes are on the crystal's structure and ground state.", "Learned potentials relaxed some other structures of this formula and put them higher, and DFT didn't calculate them, so one may still be lower."]}, "run_times": {"this_property": ["HSE06 single point (8 atoms, 72 k-points): 13 s on 16 vCPUs (AMD EPYC).", "r²SCAN DFPT permittivity and Born charges with their ground state (8 atoms, 5×5×5 k-mesh, 7×7×7 k-mesh for the density and further k-points of its own for the field's response): 20 s on 16 vCPUs (AMD EPYC).", "pydefect, image-charge correction: 1 s on 4 vCPUs (Intel Xeon).", "HSE06 ΔSCF core-level binding energy from a ground state and a spin-polarised core-hole run (64 atoms, 9 k-points): 43 min on 32 vCPUs (Intel Xeon).", "r²SCAN single point (8 atoms, 72 k-points): 8 s on 4 vCPUs (AMD EPYC).", "r²SCAN ΔSCF core-level binding energy from a ground state and a spin-polarised core-hole run (64 atoms, 9 k-points): 1.7 min on 16 vCPUs (AMD EPYC).", "Together these used 24 vCPU-hours."]}}